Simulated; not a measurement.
{"formula": "MnGa2PoO8", "space_group": "Cmmm", "property": "magnetic ground state among collinear orders", "method": {"name": "r²SCAN", "program": "dft", "known_error": "On insulators without a U in our tests, it told rightly whether a magnet has a net moment or is an antiferromagnet in 124 of 135, missed measured ordered moments by 0.4 μB on average, and gave an order to 9 of 22 that really have none."}, "notes": ["The moments are spins alone, and a site's is that within a sphere whose radius is about 0.4 of its atom's shortest bond.", "The values with spin–orbit coupling rest on a further run, with no atom moved and the spins started along c. All the others leave it out.", "Nearly all the compounds of Po from which the hull is built are copies of like elements' compounds, so a missing competing phase is likelier than usual.", "Without spin–orbit coupling, the gap in r²SCAN of a compound of Pb, Bi or Po can be far wider than the real one, as it is in PbTe and Bi₂Te₃."], "caution": "Some of these results are doubtful; see the notes after them.", "values": {"magnetic_order": "antiferromagnetic", "kind_of_order_is_decided_in_this_method": true, "net_moment_μB_per_formula_unit": 0.0, "site_moments_μB": {"Mn": [2.48, -2.48]}, "with_spin_orbit": {"sizes_of_spin_moments_μB": {"Mn": 2.48}}, "without_it_on_the_same_k_points": {"sizes_of_spin_moments_μB": {"Mn": 2.48}}, "list_of_orders": [{"order": "the ground state's order (spins opposed in half of the Mn–Mn pairs at 4.59 Å and all at 6.07 Å)", "energy_meV_per_magnetic_atom": -8.2}, {"order": "spins opposed in half of the Mn–Mn pairs at 4.59 Å and none at 6.07 Å", "energy_meV_per_magnetic_atom": -6.3}, {"order": "spins opposed in all of the Mn–Mn pairs at 4.59 Å and all at 6.07 Å", "energy_meV_per_magnetic_atom": -2.6}, {"order": "spins opposed in none of the Mn–Mn pairs at 4.59 Å and all at 6.07 Å", "energy_meV_per_magnetic_atom": -1.5}, {"order": "parallel spins", "energy_meV_per_magnetic_atom": 0}]}, "structure": {"cell": {"a": 6.382, "b": 6.608, "c": 6.065}, "sites": [["Mn", "2a", 0, 0, 0], ["Ga", "4l", 0, 0.5, 0.2341], ["Po", "2d", 0, 0, 0.5], ["O", "4g", 0.297, 0, 0], ["O", "4h", 0.3173, 0, 0.5], ["O", "8n", 0, 0.1935, 0.2344]], "relaxed_in": "r²SCAN", "starting_structure": "a guess, made by putting other elements into another crystal's structure, with its cell estimated from like compounds, by learned potentials and a fit to DFT's volumes"}, "ground_state": {"method": "r²SCAN", "program": "dft", "energy_above_hull_meV_per_atom": 119}, "notes_on_the_results": {"notes": ["By their coarse meshes of k-points, the list's energies can be several meV off.", "Spins are opposed in half of the Mn–Mn pairs at 4.59 Å and in all at 6.07 Å. The spins form alternating (111) layers, 3.7 Å apart.", "This is the lowest state found from 11 collinear starts. The list's distances and energies, per Mn, are from rougher runs with fewer k-points, on the structure relaxed from parallel spins. With the two compared states relaxed and with the full k-points, this state lies 7.5 meV per Mn below parallel spins. The list leaves out further states, from −1.2 up. In the list, the state at 0 is a metal."]}}